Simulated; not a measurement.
{"conductor": "CoSi2 (fluorite)", "space_group": "Fm-3m (225)", "shape": "a free-standing wire along [110]", "atoms_in_the_bare_cut's_repeat": "Co3Si6", "nominal_diameter_nm_at_r²SCAN's_lattice": 0.62, "series": ["The wires of CoSi2 (fluorite) along [110]"], "about": "The ballistic conductance counts the channels that are open along the current, with the atoms at rest. It's the most that this perfect periodic structure could pass, with ideal contacts, and isn't a resistivity: a real line conducts far less once it's longer than a mean free path, and roughness can scatter its surface's states most.", "method": "Plane-wave PAW DFT in VASP, in r²SCAN, PBEsol and RPBE, at 450 eV, with the datasets Si and Co, about 11 Å of vacuum and no dipole correction. The structure is r²SCAN's, and in PBEsol and RPBE it's scaled evenly to that method's own bulk volume, without being relaxed again. The self-consistent run, which gives the work function, has a Gaussian smearing of 0.06 eV, and k-points that span 60 Å or more. In its fixed potential we took the bands and their slopes at 73 k-points in r²SCAN, on a mesh that is 5 times as fine near the Fermi level. Our own script then continued each level linearly across its cell of that mesh, found the chemical potential at 300 K, and averaged the number of open channels over the electrons' energies. The bulk's values are calculated likewise, along the same direction. The nominal diameter and cross-section are those of a cylinder that holds the conductor's atoms at the bulk's mean volume for an atom. The excess energy is at 0 K, over as much of the bulk crystal as its atoms make. 1 fΩ m² is 10⁻¹⁵ Ω m², and one quantum is 77.5 µS.", "structure_found_by": "Of the round cuts of about this diameter through the crystal, we took the one that breaks the fewest bonds for its girth and keeps near the formula, by a count of bonds and not by DFT. It keeps r²SCAN's bulk lattice along its axis, in the shortest repeat. PBEsol relaxed all its atoms, both as cut and from a shaken start with no symmetry. The shaken one ended no lower, to within 5 meV, so r²SCAN then relaxed the other. Longer repeats and other packings weren't searched, so it needn't be the lowest form, and a real wire might reconstruct or break up. r²SCAN's relaxation has 0.1 eV of smearing, and k-points that span 40 Å or more. With those it also tried a start with parallel moments and one with mixed signs. No moment of 0.1 μB stayed that lowers the cell by 3 meV. r²SCAN's final run at that structure had no spin and a conductance along [110] of 1.15 per fΩ m². Another start ended 6 meV lower, with a largest moment of 0.35 μB and a conductance along [110] of 1.23 per fΩ m². On k-points that span 150 Å, a new start gained 3.0 meV at best. We then relaxed it once more, from that other start, with those k-points and the final run's smearing, and with each stage taking the last one's density. It then lay 99 meV below the first of those two states. The results are all at this last structure, where the other methods start from its moments, and take a start from larger ones only if it ends over 3 meV lower. Another magnetic order may be lower still.", "tests": "Our sums gave free electrons' exact conductance within 1% in one, two and three dimensions, but they can miscount at a node or a small gap, usually upwards, unless the mesh there is very fine. Several metals' bulk conductances are within about 1% of those that a second code, our DFT code, gave by another method, and CoSi's and CuAl2's within 3%. A finer mesh moved most tested bulks' by at most about 1%. In six wires, of Cu, Ru, Mo, NiAl, CoSi and NbAs, a cutoff of 600 eV, 5 Å more vacuum or denser k-points in the self-consistent run moved r²SCAN's conductance by at most 1.3%, its excess energy by 0.2% and its work function by 0.09 eV (2%). Two other settings matter more. ", "lab_check": "The conductance hasn't been checked against measurements. The work functions missed our check, on 24 clean faces of ten elements, in films of 1.5 nm or more, against Derry, Kern and Worth's recommended values (as arXiv:1902.07811 quotes them). On average r²SCAN's were 0.28 eV (5.9%) off, PBEsol's 0.20 eV (4.2%) and RPBE's 0.41 eV (8.7%), mostly too low, where our mark was 5%. Their changes between faces were 38 to 43% off, against a mark of 35%, though about 89% had the right sign.", "doubts": ["Some of these results are doubtful; see the notes after them."], "results": {"r²SCAN": {"ballistic_conductance_along": {"[110]": {"in_quanta_of_2e2_over_h": 3.05, "per_area_of_the_cross_section_per_fOhm_m2": 0.789, "the_bulk's_per_fOhm_m2": 0.799, "over_the_bulk's": 0.988, "quanta_with_the_chemical_potential_shifted_by_eV": {"-0.2": 2.55, "-0.1": 2.79, "+0.1": 2.46, "+0.2": 2.61}, "percent_in_the_up_spin": 67, "conductivity_over_the_bulk's_if_all_states_had_one_lifetime": 0.669}}, "density_of_states_at_the_chemical_potential_per_eV_and_atom_of_the_conductor": 0.418, "the_bulk's_density_of_states": 0.32, "work_function_eV": 4.62, "excess_energy_eV_per_atom": 1.09, "excess_energy_per_nominal_surface_J_m2": 2.16, "moments_in_the_atoms'_spheres_muB": {"least": -0.01, "most": 0.8, "sum": 1.81}}, "PBEsol": {"lengths_scaled_by": 0.9999, "ballistic_conductance_along": {"[110]": {"in_quanta_of_2e2_over_h": 2.87, "per_area_of_the_cross_section_per_fOhm_m2": 0.742, "the_bulk's_per_fOhm_m2": 0.804, "over_the_bulk's": 0.923, "quanta_with_the_chemical_potential_shifted_by_eV": {"-0.2": 2.74, "-0.1": 3.13, "+0.1": 3.84, "+0.2": 3.23}, "percent_in_the_up_spin": 40, "conductivity_over_the_bulk's_if_all_states_had_one_lifetime": 0.524}}, "density_of_states_at_the_chemical_potential_per_eV_and_atom_of_the_conductor": 1.01, "the_bulk's_density_of_states": 0.337, "work_function_eV": 4.59, "excess_energy_eV_per_atom": 1.135, "excess_energy_per_nominal_surface_J_m2": 2.25, "moments_in_the_atoms'_spheres_muB": {"least": 0.0, "most": 0.27, "sum": 0.82}}, "RPBE": {"lengths_scaled_by": 1.0134, "ballistic_conductance_along": {"[110]": {"in_quanta_of_2e2_over_h": 2.92, "per_area_of_the_cross_section_per_fOhm_m2": 0.735, "the_bulk's_per_fOhm_m2": 0.783, "over_the_bulk's": 0.939, "quanta_with_the_chemical_potential_shifted_by_eV": {"-0.2": 2.88, "-0.1": 2.48, "+0.1": 3.86, "+0.2": 2.61}, "percent_in_the_up_spin": 56, "conductivity_over_the_bulk's_if_all_states_had_one_lifetime": 0.573}}, "density_of_states_at_the_chemical_potential_per_eV_and_atom_of_the_conductor": 0.679, "the_bulk's_density_of_states": 0.354, "work_function_eV": 4.44, "excess_energy_eV_per_atom": 0.893, "excess_energy_per_nominal_surface_J_m2": 1.72, "moments_in_the_atoms'_spheres_muB": {"least": 0.0, "most": 0.61, "sum": 1.37}}}, "agreement_on_the_conductance_per_area": {"[110]": {"range_across_methods_as_percent_of_their_mean": 7, "it_is": "within 3% of the bulk's in at least one method"}}, "inside_the_wire": {"about": "In r²SCAN. The shares of the conductance along [110] weigh each state by its projections on the atoms' spheres, which favour d orbitals.", "a_bond_joins_atoms_of_the_ideal_cut_within_A": 2.76, "percent_of_the_bulk's_bonds_lost": 36, "mean_change_in_a_bond's_length_percent": -1.4, "widest_distance_across_between_nuclei_A": 4.8, "percent_of_atoms_that_lost_a_bond": 100, "percent_of_the_conductance_on_those": 100}, "structure_in_r²SCAN": {"repeat_A": [[3.757, 0.0, 0.0]], "currents'_directions": {"[110]": [1.0, 0.0, 0.0]}, "atoms_A": [["Si", 0.0, 4.824, 7.545], ["Co", 0.0, 4.588, 5.245], ["Si", 0.0, 2.632, 6.195], ["Si", 1.878, 5.725, 6.032], ["Si", 1.877, 4.213, 4.222], ["Co", 0.0, 2.655, 8.455], ["Co", 1.879, 5.853, 8.2], ["Si", 1.879, 3.798, 8.985], ["Si", 1.879, 1.713, 7.475]], "their_moments_muB": [-0.01, 0.45, 0.05, 0.03, 0.01, 0.8, 0.4, 0.01, 0.07]}, "notes_on_the_results": {"doubts": ["In PBEsol and RPBE the structure from r²SCAN's first relaxation is over 10 meV lower than this one, and has a conductance that differs by over a tenth. So any agreement between the methods rests on this structure.", "It has moments in r²SCAN, unlike the bulk in these runs. r²SCAN tends to overestimate a metal's moments, so they may be too large or spurious.", "The methods differ by over half on the largest moment, which is part of their spread.", "In r²SCAN two starts ended in different states of the spins, and this is the lowest that we found."]}, "run_times": ["r²SCAN relaxation of a bulk crystal, in VASP, 2 runs (3 atoms): 20 to 49 s each on 16 vCPUs (AMD EPYC).", "r²SCAN bands of a bulk crystal, in VASP (3 atoms): 301 s on 32 vCPUs (AMD EPYC).", "PBEsol relaxation of a bulk crystal, in VASP, 2 runs (3 atoms): 12 to 26 s each on 16 vCPUs (AMD EPYC).", "PBEsol bands of a bulk crystal, in VASP (3 atoms): 138 s on 32 vCPUs (AMD EPYC).", "RPBE relaxation of a bulk crystal, in VASP, 2 runs (3 atoms): 9 to 20 s each on 16 vCPUs (AMD EPYC).", "RPBE bands of a bulk crystal, in VASP (3 atoms): 169 s on 32 vCPUs (AMD EPYC).", "PBEsol relaxation of a wire, in VASP, 2 runs (9 atoms): 57 to 81 s each on 16 vCPUs (AMD EPYC, Intel Xeon).", "r²SCAN relaxation of a wire, in VASP (9 atoms): 159 s on 16 vCPUs (AMD EPYC).", "r²SCAN single point of a wire, in VASP, 7 runs (9 atoms): 137 to 928 s each on 16 vCPUs (AMD EPYC, Intel Xeon).", "r²SCAN bands of a wire, in VASP, 2 runs (9 atoms): 598 to 2,559 s each on 16 vCPUs (AMD EPYC).", "r²SCAN single point of a bulk crystal, in VASP (3 atoms): 202 s on 16 vCPUs (AMD EPYC).", "PBEsol bands of a wire, in VASP, 2 runs (9 atoms): 302 to 444 s each on 16 vCPUs (Intel Xeon).", "PBEsol single point of a bulk crystal, in VASP (3 atoms): 54 s on 16 vCPUs (AMD EPYC).", "RPBE bands of a wire, in VASP, 2 runs (9 atoms): 231 to 467 s each on 16 vCPUs (AMD EPYC, Intel Xeon).", "RPBE single point of a bulk crystal, in VASP (3 atoms): 56 s on 16 vCPUs (AMD EPYC).", "r²SCAN relaxation and then bands of a wire, in VASP (9 atoms): 10,207 s on 16 vCPUs (AMD EPYC).", "PBEsol single point of a wire, in VASP (9 atoms): 67 s on 16 vCPUs (AMD EPYC).", "RPBE single point of a wire, in VASP (9 atoms): 59 s on 16 vCPUs (AMD EPYC)."]}